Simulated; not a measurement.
{"formula": "TlMgAlCl6", "space_group": "P312", "property": "electric field gradients and quadrupole couplings", "method": {"name": "r²SCAN+rVV10", "program": "dft", "known_error": "In our tests on 74 crystals, 83 quadrupole couplings of various elements lay typically 10% from the measured ones, and within 25% four times in five, though small ones can be far off."}, "notes": ["The gradients are for atoms at rest. Vzz is the tensor's principal value of largest size. A coupling is the size of eQVzz/h, for the isotope's tabulated quadrupole moment Q (Stone, IAEA, INDC(NDS)-0833, 2021).", "Spin–orbit coupling is left out, which can move the gradients at and beside Tl. In our tests it moved some heavy elements' by next to nothing, and Bi's in Bi₂Se₃ by over half.", "We haven't compared a gradient at Tl with measurement, so the known error doesn't cover it.", "The remaining notes are on the crystal's structure and ground state.", "Without spin–orbit coupling, the gap in r²SCAN+rVV10 of a halide of Tl or Pb is typically about 10% too narrow.", "With spin–orbit coupling a gap in r²SCAN+rVV10 is usually too narrow, so it needn't be nearer the real one than the gap without."], "caution": "Some of these results are doubtful; see the notes after them.", "values": {"sites": {"Tl": {"Vzz_1e21_V_per_m2": -7.44, "asymmetry": 0.0}, "Mg": {"Vzz_1e21_V_per_m2": 0.23, "asymmetry": 0.0, "isotope": "25Mg", "quadrupole_coupling_size_MHz": 1.11, "highest_NQR_line_MHz": 0.333}, "Al": {"Vzz_1e21_V_per_m2": -0.059, "asymmetry": 0.0, "isotope": "27Al", "quadrupole_coupling_size_MHz": 0.21, "highest_NQR_line_MHz": 0.063}, "Cl": {"Vzz_1e21_V_per_m2": 9.32, "asymmetry": 0.88, "Vzz_axis": "towards a neighbouring Al", "isotope": "35Cl", "quadrupole_coupling_size_MHz": 18.4, "highest_NQR_line_MHz": 10.3}}}, "structure": {"cell": {"a": 6.27, "c": 7.025}, "sites": [["Tl", "1a", 0, 0, 0], ["Mg", "1d", "1/3", "2/3", 0.5], ["Al", "1f", "2/3", "1/3", 0.5], ["Cl", "6l", 0.3773, 0.0186, 0.6931]], "relaxed_in": "r²SCAN+rVV10", "starting_structure": "a calculated one from the Alexandria database"}, "ground_state": {"method": "r²SCAN+rVV10", "program": "dft", "energy_above_hull_meV_per_atom": 53, "magnetic_order": "none"}, "notes_on_the_results": {"notes": ["By Löwdin's projections, Cl's p orbital along the axis of Vzz holds 1.72 electrons, and the two across it 1.91 each on average. These counts move charge from anions to cations, so they compare only between sites with like neighbours, and to about 0.03 electron. In our tests an imbalance of under 0.2 electron followed the gradient poorly.", "Where the asymmetry is near 1, Vzz's sign and axis say little."]}, "run_times": {"this_property": ["r²SCAN+rVV10 single point with electric field gradients (9 atoms, 192 k-points): 24 s on 4 vCPUs (Intel Xeon).", "r²SCAN+rVV10 single point (9 atoms, 192 k-points): 33 s on 4 vCPUs (Intel Xeon).", "Together these used 3.8 vCPU-minutes."]}}